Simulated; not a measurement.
{"formula": "Ca2PdGe", "space_group": "P2_1/m", "property": "orbital make-up of the electronic states", "method": {"name": "r²SCAN, with Löwdin's projections of the states", "program": "our DFT code", "known_error": "In our tests on 61 crystals, our DFT code and VASP agreed within 0.05 eV on a centre and 1 point on a share nine times in ten, but another choice of orbitals often changes a share by 10 to 60% of itself, and typically moves a centre by 0.1 eV, or by 0.3 for an early metal's d and 0.7 for a metal's p."}, "notes": ["Our DFT code projects the states on free atoms' orbitals, made orthogonal by Löwdin's method, and our own script averages over energy, so counts and shares are approximate.", "A shell's centre is the mean energy of the middle 80% of its filled states, over all its element's atoms, and its marks are the means around their 10% and 90% points. Its count includes its share of the bonds, so a formally empty shell has one too.", "Energies are from the Fermi level, and states are counted down to −12 eV, or −17 for Ge 4s and Ge 4p. A shell may have gaps between its marks, so its centre is a mean and needn't be a level. Weight in a distant band can pull a mark far out, and the centre too.", "Densities of states are of both spins, and are converged to about 5%, except beside narrow peaks and in dips. Those at the Fermi level are averaged over about 0.1 eV, so beside a steep edge they take in its tail.", "The rest of the states lies in shells that aren't named, such as most elements' outer s, or in no orbital, as between the atoms. Most metals' empty p shells aren't projected on, so their neighbours' counts and shares take in part of that weight.", "The empty d shell of Ca is projected on for the shares, and not for the counts.", "The d shell of Ca is wide enough to take in part of the neighbours' states, so its weight at the Fermi level can be too high."], "structure": {"cell": {"a": 5.44, "b": 4.56, "c": 8.237, "beta": 102.69}, "sites": [["Ca", "2e", 0.2136, 0.25, 0.4348], ["Ca", "2e", 0.716, 0.25, 0.9213], ["Pd", "2e", 0.1731, 0.25, 0.7779], ["Ge", "2e", 0.6681, 0.25, 0.2745]], "relaxed_in": "r²SCAN", "starting_structure": "a calculated one from the Alexandria database"}, "values": {"filled_shells": {"Pd 4d": {"electrons_per_atom": 9.6, "centre_eV": -3.1, "lower_mark_eV": -3.8, "upper_mark_eV": -2.0}, "Ge 4s": {"electrons_per_atom": 1.6, "centre_eV": -8.38, "lower_mark_eV": -8.9, "upper_mark_eV": -4.5}, "Ge 4p": {"electrons_per_atom": 4.0, "centre_eV": -1.95, "lower_mark_eV": -3.9, "upper_mark_eV": -0.4}}, "states_at_the_fermi_level_per_eV_per_atom": 0.25, "mean_states_per_eV_per_atom_in_ranges_from_the_fermi_level": {"−1.5 to 0 eV": 0.53, "−0.3 to 0 eV": 0.28, "0 to 0.3 eV": 0.22, "0 to 1.5 eV": 0.52}, "shares_at_the_fermi_level_percent": {"Ge 4p": 39, "Ca 3d": 28, "Pd 4d": 13, "Ge 4s": 1, "the rest": 19}, "states_at_the_fermi_level_per_eV_per_atom_of_its_element": {"Ca 3d": 0.14, "Pd 4d": 0.13, "Ge 4s": 0.006, "Ge 4p": 0.4}}, "ground_state": {"method": "r²SCAN", "program": "our DFT code", "energy_above_hull_meV_per_atom": 54, "magnetic_order": "none"}, "notes_on_the_results": {"notes": ["Within 1.5 eV of the Fermi level the density of states, per eV and atom and averaged over about 0.1 eV, is highest (0.83) at −0.50 eV. It stays above half of that from −1.18 to −0.28 eV. Within 1.5 eV of the Fermi level it is lowest (0.22) at +0.20 eV."]}, "run_times": {"this_property": ["Our DFT code, r²SCAN single point with density of states, 2 runs (8 atoms, 280 k-points, 1,560-point k-mesh for the density of states): 25 to 49 s each on 16 vCPUs.", "Of these, the runs added for the analysis of the shells (methods run: r²SCAN) used 6.7 vCPU-minutes.", "Of these, the runs added for the analysis of the Fermi level (methods run: r²SCAN) used 13 vCPU-minutes.", "A calculation may also rest on runs that weren't added for it."]}}